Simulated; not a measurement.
{"formula": "Ta7In", "space_group": "Cmmm", "property": "electric field gradients and quadrupole couplings", "method": {"name": "r²SCAN", "program": "dft", "known_error": "In our tests on 74 crystals, 83 quadrupole couplings of various elements lay typically 10% from the measured ones, and within 25% four times in five, though small ones can be far off."}, "notes": ["The gradients are for atoms at rest. Vzz is the tensor's principal value of largest size. A coupling is the size of eQVzz/h, for the isotope's tabulated quadrupole moment Q (Stone, IAEA, INDC(NDS)-0833, 2021). A site's number counts its element's sites in the structure's order.", "Spin–orbit coupling is left out, which can move the gradients at and beside Ta and In. In our tests it moved some heavy elements' by next to nothing, and Bi's in Bi₂Se₃ by over half."], "caution": "Some of these results are doubtful; see the notes after them.", "structure": {"cell": {"a": 6.612, "b": 13.126, "c": 3.395}, "sites": [["Ta", "2a", 0, 0, 0], ["Ta", "4i", 0, 0.2564, 0], ["Ta", "8q", 0.2315, 0.13, 0.5], ["In", "2b", 0.5, 0, 0]], "relaxed_in": "r²SCAN", "starting_structure": "a guess, made by putting other elements into another crystal's structure, and relaxing or resizing it with learned potentials"}, "values": {"sites": {"Ta1": {"Vzz_1e21_V_per_m2": 39.1, "asymmetry": 0.01, "isotope": "181Ta", "quadrupole_coupling_size_MHz": 2996, "highest_NQR_line_MHz": 642}, "Ta2": {"Vzz_1e21_V_per_m2": 18.7, "asymmetry": 0.15, "isotope": "181Ta", "quadrupole_coupling_size_MHz": 1437, "highest_NQR_line_MHz": 307}, "Ta3": {"Vzz_1e21_V_per_m2": -11.5, "asymmetry": 0.63, "isotope": "181Ta", "quadrupole_coupling_size_MHz": 885, "highest_NQR_line_MHz": 182}, "In": {"Vzz_1e21_V_per_m2": -4.76, "asymmetry": 0.84, "Vzz_axis": "along b (towards a neighbouring Ta)", "isotope": "115In", "quadrupole_coupling_size_MHz": 88.9, "highest_NQR_line_MHz": 13.9}}}, "ground_state": {"method": "r²SCAN", "program": "dft", "energy_above_hull_meV_per_atom": 0, "magnetic_order": "none"}, "notes_on_the_results": {"notes": ["By Löwdin's projections, In's p orbital along the axis of Vzz holds 0.97 electrons, and the two across it 0.87 each on average. These counts move charge from anions to cations, so they compare only between sites with like neighbours, and to about 0.03 electron. In our tests an imbalance of under 0.2 electron followed the gradient poorly.", "At Ta1, Ta2 and Ta3, a coarser mesh of k-points may change the gradient by up to a quarter, or by 0.04 × 10²¹ V/m² where it is small.", "Where the asymmetry is near 1, Vzz's sign and axis say little."]}, "run_times": {"this_property": ["r²SCAN single point with electric field gradients, 2 runs (8 atoms): 10 s (1,280 k-points) and 15 s (2,800 k-points) on 16 vCPUs (AMD EPYC).", "r²SCAN single point (8 atoms, 576 k-points): 26 s on 4 vCPUs (AMD EPYC).", "Together these used 8.4 vCPU-minutes."]}}